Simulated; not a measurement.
{"formula": "Nb3Ga2N", "space_group": "P4_132", "property": "Bader charges", "method": {"name": "r²SCAN, with Bader's analysis of the density", "program": "our DFT code", "known_error": "In our tests on over 100 crystals, our DFT code's and VASP's mean charges of an element differed by 0.01 e in the median, and by about 0.3 e at most, in perchlorates, where our DFT code's match a calculation with all the electrons."}, "notes": ["A Bader charge is not an oxidation state: in a salt it's usually smaller, and in an alloy it also counts how the atoms share the space.", "Our own script averages the atoms' charges, and gives any maximum of the density on a bond between two like atoms of a non-metal or metalloid to those atoms.", "Electrons between the atoms, as in an electride, count as an atom's unless the density has a maximum there."], "structure": {"cell": {"a": 7.004}, "sites": [["Nb", "12d", 0.125, 0.2047, 0.4547], ["Ga", "8c", 0.0695, 0.0695, 0.0695], ["N", "4a", 0.375, 0.375, 0.375]], "relaxed_in": "r²SCAN", "starting_structure": "a calculated one from the Alexandria database"}, "values": {"mean_charges_e": {"Nb": 0.93, "Ga": -0.53, "N": -1.72}, "mean_basin_volumes_Å3": {"Nb": 14.5, "Ga": 16.1, "N": 10.1}}, "ground_state": {"method": "r²SCAN", "program": "our DFT code", "energy_above_hull_meV_per_atom": 0, "magnetic_order": "none"}, "run_times": {"this_property": ["Our DFT code, r²SCAN single point with Bader charges (24 atoms, 256 k-points): 2.1 min on 4 vCPUs (Intel Xeon)."]}}